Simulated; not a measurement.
{"formula": "Pu2Cl2F3", "space_group": "C2/m", "property": "magnetic ordering temperature, exchange couplings and magnons", "method": {"name": "r²SCAN+U (U = 1 eV on Pu) fit to collinear orders' energies, with a classical Monte Carlo", "program": "The DFT code and UppASD 6.0.2", "known_error": "Our tests had too few crystals with such spins to give its error."}, "notes": ["The couplings are from the energies of collinear orders, with the relaxed crystal held. 17 runs were made, in cells of up to 28 atoms. The k-meshes have 40 to 160 points.", "The Curie–Weiss temperature is much rougher than an ordering temperature, and can have the wrong sign where couplings compete.", "With the same couplings, quantum spins S would have mean-field and Curie–Weiss temperatures (S + 1)/S times as large as these classical ones.", "With a U the couplings and magnons may still be too strong. Classical spins order too low, which can hide that in the temperature.", "The remaining notes are on the crystal's structure and ground state.", "With spin–orbit coupling a gap in r²SCAN+U is usually too narrow, so it needn't be nearer the real one than the gap without.", "r²SCAN+U can choose the wrong magnetic order, or give one to a crystal that really has none."], "caution": "Some of these results are doubtful; see the notes after them.", "structure": {"cell": {"a": 10.34, "b": 3.928, "c": 7.016, "beta": 114.32}, "sites": [["Pu", "4i", 0.3503, 0, 0.7755], ["Cl", "4i", 0.3619, 0, 0.2073], ["F", "2a", 0, 0, 0], ["F", "4i", 0.158, 0, 0.4312]], "relaxed_in": "r²SCAN+U (U = 1 eV on Pu)", "starting_structure": "a calculated one from the Alexandria database"}, "values": {"neel_temperature_K": null}, "ground_state": {"method": "r²SCAN+U", "program": "dft", "energy_above_hull_meV_per_atom": 10, "magnetic_order": "antiferromagnetic"}, "notes_on_the_results": {"notes": ["Because of the f moments of Pu, none of the figures below is given as a value.", "They are fitted to E = −Σ J e·e over pairs of unit vectors, so a positive J favours parallel spins. There are 7 couplings, out to 5.9 Å, which take in those of longer bonds. Of the couplings, 1 is too small to tell from none, and taken as none. The fit misses the energies by 0.29 meV per spin, where those energies span 160 meV per spin. The spins are Pu 5.5 μB, by the orders' net moments. Spin–orbit coupling is left out, and the functional describes the f moments of Pu badly, so what follows may be far from the truth.", "The chief couplings in meV, each with the first atom's number of such neighbours and how their spins lie: Pu–Pu +153.1 (1 at 3.39 Å, parallel), +1.9 (2 at 3.93 Å, opposed), +0.35 (2 at 4.06 Å, half opposed), −0.42 (2 at 4.84 Å, half opposed), −4.1 (2 at 5.19 Å, opposed), +0.9 (4 at 5.53 Å, half opposed).", "All of one atom's couplings add up to: Pu +157 meV. In such a sum each counts as positive where it favours this order. In the model, parallel spins lie 2.6 meV per spin above this order, with the structure held.", "Cooled in UppASD, the model ends in a spiral or canted state, 0.16 meV per spin below this order. That gain is 0.2% of the cooled state's energy. In that state the Pu–Pu pairs at 5.53 Å that are opposed in this order have a mean cosine of +0.19, and the Pu–Pu pairs at 5.53 Å that are parallel in this order have a mean cosine of +0.20. The gain is under twice what the fit misses its own energies by, so it doesn't show which state is really lower.", "In a classical Monte Carlo (UppASD) it is disordered even at a twenty-fifth of the 610 K of mean field, so no ordering temperature or magnons are given. Its couplings of over a twentieth of the strongest join the spins only into small groups. The Curie–Weiss temperature is +589 K for these classical spins.", "The remaining notes are on the crystal's structure and ground state.", "The lowest calculated mixture of competing phases rests on the fitted energy of Pu, with which that metal's compounds can be off by 1 eV for each of its atoms. Alloys and other metal-rich compounds of Pu are left out in r²SCAN+U, and one of them might lower the mixture.", "The ground state's moments on plutonium are the spins alone, without the orbital moments that spin–orbit coupling brings. The real moments on plutonium, and their order, may be quite different, or they may vanish.", "The ground state's band edges weren't searched for again with spin–orbit coupling, so its gap with that may be too wide."]}, "run_times": {"this_property": ["r²SCAN+U single point, 15 runs (spin-polarised): from 36 s (14 atoms, 84 k-points) to 12 min (14 atoms, 96 k-points) on 16 vCPUs, summing to 31 min.", "r²SCAN+U single point, 2 runs (7 atoms, 160 k-points, spin-polarised): 2.2 to 5.0 min each on 4 vCPUs (Intel Xeon).", "UppASD, classical Heisenberg Monte Carlo temperature scan with the model's ground state and spin waves (8 spins and 52 couplings per cell, supercells of some thousands of spins): 21 s on 16 vCPUs (AMD EPYC).", "Together these used 8.9 vCPU-hours."]}}